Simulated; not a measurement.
{"material": "amorphous SiO₂/largely crystalline HfO₂ with an oxide layer of 75% Y and 25% Mo", "family": "dipole layers between amorphous silica and largely crystalline hafnia", "design": {"dopant": "Y", "codopant": "Mo", "share": 25}, "added_cations_1e14_per_cm2": {"Mo": 1.81, "Y": 5.44}, "method": "Learned potentials made this structure. NEP89 quenched the two films, and PET-MAD relaxed them, and then, with every mass set to 25 u, melted the middle of the stack at 5000 K, held it at 3200 K for 4.5 ps, cooled it to 1400 K in 9 ps and then to 100 K, and relaxed it. r²SCAN at 500 eV (PAW, Γ point, dipole correction) then relaxed it for up to 12 steps, towards 0.12 eV/Å. Atoms tagged 0 stayed where the potentials put them, and those tagged 2 moved as one body. The undoped stacks' and crystalline oxides' values were calculated beforehand in the DFT code, with the same PAW files. A threshold shift is the vacuum step of a blank, which is the same stack with a layer of HfO₂, less this stack's.", "check_against_measurements": "This method missed its check: for six elements, differences between mean shifts were 0.32 V off, where 0.25 was allowed and predicting no change gives 0.44. That supports a large change's direction, and not its size. The other quantities are unchecked. No measured shift was compared for Mo. Measured with Y alone, in other stacks: −0.14 V for 0.1 nm of its oxide, and −0.22 V for 0.7 nm (Zheng et al., IEEE Transactions on Electron Devices, 2022).", "limits": "There is no silicon channel, gate metal or fixed charge, and the layer was put at the interface by hand. The potentials have no explicit long-range electrostatics. PET-MAD's energies favour large dipoles more than r²SCAN's do, so it probably exaggerates differences between layers. The slab's free faces can set its gap. The melt's height is fixed by an assumed volume for each oxide, which the added thickness mostly repeats.", "note": "This is one small glass. Its step scatters from glass to glass by 0.6 to 1.2 V, depending on the layer, so only the mean of many is a prediction. A state's shares are as the DFT code divides it among the atoms, and another division would give other shares.", "zero_of_the_shifts": "The blank only adds HfO₂ to HfO₂, which should shift nothing, yet its vacuum step lies 0.26 ± 0.05 V from that of the stack with no layer, for an unknown cause. So the zero of these shifts is unsure by about that much, and those from the blank were mostly more negative than the measured ones.", "threshold_shift_of_all_cells_V": {"mean": -0.419, "standard_error": 0.08, "cells": 128, "mean_from_the_stack_with_no_layer": -0.154}, "r2SCAN": {"vacuum_step_hafnia_less_silica_eV": -1.228, "slab_gap_eV": 2.118, "highest_filled_state_shares": {"O": 0.95, "Si": 0.01, "Hf": 0.03, "Y": 0.01, "Mo": 0.0}, "lowest_empty_state_shares": {"O": 0.37, "Si": 0.01, "Hf": 0.02, "Y": 0.0, "Mo": 0.59}, "threshold_shift_V": 0.344, "largest_force_left_eV_per_angstrom": 0.11, "dopants": {"Mo": {"effective_coordination_number": 4.12, "oxygen_bond_angstrom": 1.802, "share_of_its_oxygens_on_Si": 0.33, "share_of_its_oxygens_on_Hf": 0.22}, "Y": {"effective_coordination_number": 5.26, "oxygen_bond_angstrom": 2.254, "share_of_its_oxygens_on_Si": 0.27, "share_of_its_oxygens_on_Hf": 0.7}}, "Si_O_Si_bridges": 42, "oxygens_on_one_Si": 12, "O_O_bonds": 0}, "structure_from_the_learned_potentials": {"cell_angstrom": [10.5, 10.5, 30.0], "elements": "O Si O O O O Si O O O Si O O Si O O Si Si Si O O Si O O O Si Si O Si O O O Si O O Si Si O O Si O Si O Si O O O O Si Si O O Si O O Si O O Si O O O O O O O Si O O O Si O O O Hf O O O O O Hf O O Hf O O Hf O O O Hf O O O Hf O O O Hf O Hf O O O O O O O O O O O Hf O O Hf Hf Hf O O Hf O O Hf Hf Hf Hf Hf Hf Hf O O O Hf Hf Hf O O O O O O Hf O O O Y Mo O O O O Y O O O O Y Y Y O O O O Mo Y O", "tags": "01001000101100110111010010110011010010011000100000010010000101110110111111221222111211221221211221211122211212222211212222212122211111112111121211111111111111111111111", "positions_angstrom": [[7.891, 5.193, 6.566], [9.28, 1.964, 10.702], [6.822, 0.282, 8.296], [1.609, 0.13, 8.246], [1.986, 1.613, 10.48], [0.536, 1.276, 6.125], [8.693, 3.921, 7.23], [8.406, 7.182, 8.267], [1.419, 7.527, 11.5], [0.491, 7.145, 8.16], [8.881, 4.696, 10.312], [7.807, 1.788, 10.096], [2.058, 3.404, 5.616], [9.74, 7.282, 9.206], [9.909, 5.98, 10.286], [7.092, 8.891, 10.038], [4.563, 2.6, 8.505], [8.508, 5.472, 17.172], [4.236, 4.462, 13.087], [7.337, 4.838, 10.679], [5.439, 8.671, 7.999], [8.973, 0.102, 13.126], [3.94, 5.146, 5.478], [1.858, 6.798, 5.887], [2.928, 5.835, 10.35], [4.308, 0.776, 6.176], [6.287, 5.969, 11.149], [10.324, 10.157, 13.856], [6.03, 9.64, 9.15], [7.02, 7.79, 6.093], [4.83, 8.109, 12.216], [3.497, 10.229, 12.35], [7.302, 1.797, 8.562], [1.49, 4.068, 11.117], [4.41, 7.724, 5.732], [0.564, 7.515, 6.563], [8.073, 8.405, 11.178], [9.622, 7.086, 5.936], [4.414, 2.258, 5.427], [2.688, 3.014, 10.895], [9.514, 1.08, 11.98], [1.221, 1.483, 9.049], [6.127, 2.892, 8.602], [3.434, 6.524, 6.213], [5.432, 5.179, 12.297], [3.928, 3.719, 7.55], [5.436, 10.142, 5.819], [4.317, 1.161, 7.768], [8.194, 6.815, 6.687], [3.628, 3.622, 5.961], [8.135, 2.38, 7.278], [8.83, 6.456, 18.475], [0.884, 2.815, 6.545], [3.536, 6.479, 7.823], [10.166, 1.482, 9.436], [1.424, 10.497, 6.625], [8.848, 4.271, 8.791], [2.868, 0.084, 5.888], [5.616, 8.594, 6.382], [9.492, 3.495, 11.184], [0.703, 9.109, 6.306], [9.498, 8.412, 10.327], [3.489, 3.116, 12.356], [5.017, 10.247, 10.261], [10.112, 3.799, 6.457], [3.965, 3.011, 9.932], [3.841, 6.815, 9.426], [1.507, 2.741, 8.062], [5.377, 6.415, 9.878], [8.263, 9.307, 12.467], [4.157, 9.214, 11.238], [3.487, 8.317, 9.98], [4.884, 6.485, 15.482], [4.504, 5.953, 18.104], [10.113, 0.511, 23.043], [8.366, 9.895, 22.756], [10.292, 0.244, 21.068], [6.614, 9.573, 24.568], [8.364, 7.171, 22.564], [8.361, 1.922, 22.557], [0.56, 6.682, 15.089], [3.465, 3.254, 17.054], [2.485, 0.652, 15.201], [4.862, 8.425, 24.145], [10.211, 6.062, 20.938], [2.933, 0.619, 20.798], [1.362, 8.427, 24.149], [1.362, 4.648, 22.759], [4.348, 3.179, 20.084], [4.862, 9.896, 22.754], [8.362, 3.172, 24.143], [9.576, 10.459, 18.802], [8.363, 4.646, 22.757], [1.833, 10.18, 17.56], [8.377, 6.75, 20.417], [3.114, 1.88, 24.512], [3.117, 7.131, 24.521], [8.074, 8.628, 19.99], [6.613, 5.76, 23.048], [5.26, 8.4, 19.031], [4.914, 5.094, 19.856], [4.629, 0.587, 18.602], [4.86, 4.648, 22.757], [6.609, 7.132, 24.516], [6.612, 1.88, 24.51], [3.086, 5.724, 20.822], [7.07, 8.976, 16.732], [4.859, 7.172, 22.561], [1.018, 1.798, 19.162], [4.86, 1.922, 22.557], [10.109, 1.879, 24.516], [1.362, 9.897, 22.756], [3.112, 0.511, 23.042], [1.359, 7.174, 22.566], [0.425, 8.265, 19.326], [8.419, 0.105, 20.438], [8.364, 8.424, 24.147], [0.749, 9.967, 15.534], [3.111, 9.573, 24.569], [1.359, 1.924, 22.559], [4.861, 3.172, 24.142], [10.114, 9.571, 24.572], [10.11, 7.129, 24.525], [1.54, 7.067, 20.472], [10.112, 5.762, 23.05], [6.084, 2.091, 19.102], [1.361, 3.175, 24.145], [6.614, 0.509, 23.041], [3.111, 5.763, 23.049], [3.693, 0.143, 16.801], [6.639, 5.785, 20.796], [2.723, 8.694, 20.308], [10.406, 8.254, 16.188], [5.514, 7.568, 17.178], [7.242, 0.313, 15.893], [4.56, 9.761, 20.222], [6.612, 4.321, 24.57], [8.002, 1.922, 19.668], [6.075, 3.965, 18.523], [4.179, 8.833, 16.308], [9.379, 0.307, 16.314], [10.112, 4.32, 24.573], [1.213, 10.251, 19.571], [3.11, 4.321, 24.572], [7.827, 0.763, 14.05], [8.693, 3.954, 17.54], [3.886, 7.813, 14.148], [1.91, 4.102, 17.17], [0.442, 5.814, 13.234], [4.672, 3.684, 14.418], [1.914, 5.567, 16.095], [9.487, 5.845, 15.937], [9.094, 8.637, 17.803], [1.605, 4.576, 18.842], [7.0, 6.006, 16.816], [3.07, 5.668, 13.142], [6.313, 0.308, 20.794], [5.348, 4.541, 16.434], [9.512, 2.022, 17.898], [3.934, 1.296, 13.737], [6.957, 1.65, 17.292], [1.807, 8.252, 14.636], [0.707, 3.013, 16.578], [5.206, 0.661, 15.402], [1.619, 5.891, 11.804], [2.239, 2.793, 20.564], [7.382, 7.044, 11.72]]}, "structure_after_r2SCAN": {"cell_angstrom": [10.5, 10.5, 30.0], "elements": "O Si O O O O Si O O O Si O O Si O O Si Si Si O O Si O O O Si Si O Si O O O Si O O Si Si O O Si O Si O Si O O O O Si Si O O Si O O Si O O Si O O O O O O O Si O O O Si O O O Hf O O O O O Hf O O Hf O O Hf O O O Hf O O O Hf O O O Hf O Hf O O O O O O O O O O O Hf O O Hf Hf Hf O O Hf O O Hf Hf Hf Hf Hf Hf Hf O O O Hf Hf Hf O O O O O O Hf O O O Y Mo O O O O Y O O O O Y Y Y O O O O Mo Y O", "tags": "01001000101100110111010010110011010010011000100000010010000101110110111111221222111211221221211221211122211212222211212222212122211111112111121211111111111111111111111", "positions_angstrom": [[7.891, 5.193, 6.566], [9.28, 1.952, 10.718], [6.822, 0.282, 8.296], [1.609, 0.13, 8.246], [2.008, 1.56, 10.466], [0.536, 1.276, 6.125], [8.693, 3.921, 7.23], [8.406, 7.182, 8.267], [1.384, 7.442, 11.451], [0.491, 7.145, 8.16], [8.87, 4.684, 10.313], [7.811, 1.778, 10.097], [2.058, 3.404, 5.616], [9.74, 7.282, 9.206], [9.886, 5.973, 10.275], [7.094, 8.883, 10.026], [4.563, 2.6, 8.505], [8.519, 5.132, 17.068], [4.236, 4.361, 13.053], [7.328, 4.819, 10.677], [5.439, 8.671, 7.999], [9.055, 0.036, 13.119], [3.94, 5.146, 5.478], [1.858, 6.798, 5.887], [2.961, 5.774, 10.348], [4.308, 0.776, 6.176], [6.278, 5.949, 11.141], [10.404, 10.0, 13.794], [6.03, 9.64, 9.15], [7.02, 7.79, 6.093], [4.856, 8.031, 12.168], [3.47, 10.123, 12.336], [7.302, 1.797, 8.562], [1.472, 4.019, 11.02], [4.41, 7.724, 5.732], [0.564, 7.515, 6.563], [8.068, 8.39, 11.166], [9.622, 7.086, 5.936], [4.414, 2.258, 5.427], [2.682, 2.97, 10.874], [9.552, 1.056, 11.986], [1.221, 1.483, 9.049], [6.127, 2.892, 8.602], [3.434, 6.524, 6.213], [5.412, 5.125, 12.268], [3.928, 3.719, 7.55], [5.436, 10.142, 5.819], [4.317, 1.161, 7.768], [8.194, 6.815, 6.687], [3.628, 3.622, 5.961], [8.135, 2.38, 7.278], [8.828, 6.09, 18.393], [0.884, 2.815, 6.545], [3.536, 6.479, 7.823], [10.17, 1.5, 9.443], [1.424, 10.497, 6.625], [8.848, 4.271, 8.791], [2.868, 0.084, 5.888], [5.616, 8.594, 6.382], [9.473, 3.486, 11.196], [0.703, 9.109, 6.306], [9.498, 8.411, 10.323], [3.457, 3.036, 12.335], [5.002, 10.208, 10.261], [10.112, 3.799, 6.457], [3.97, 2.991, 9.93], [3.852, 6.776, 9.422], [1.507, 2.741, 8.062], [5.393, 6.392, 9.85], [8.257, 9.291, 12.455], [4.152, 9.148, 11.222], [3.471, 8.27, 9.971], [4.872, 6.233, 15.407], [4.538, 5.62, 18.031], [10.165, 0.097, 22.971], [8.418, 9.481, 22.684], [10.349, -0.164, 20.999], [6.666, 9.159, 24.496], [8.416, 6.758, 22.492], [8.413, 1.508, 22.484], [0.647, 6.346, 15.092], [3.505, 2.759, 16.904], [2.52, 0.373, 15.147], [4.914, 8.012, 24.073], [10.257, 5.679, 20.864], [2.971, 0.234, 20.718], [1.414, 8.013, 24.076], [1.414, 4.235, 22.686], [4.409, 2.817, 20.03], [4.914, 9.482, 22.681], [8.414, 2.759, 24.07], [9.588, 10.111, 18.742], [8.415, 4.233, 22.684], [1.892, 9.856, 17.494], [8.426, 6.375, 20.344], [3.166, 1.466, 24.44], [3.169, 6.718, 24.449], [8.143, 8.256, 19.941], [6.665, 5.346, 22.975], [5.317, 8.062, 18.955], [4.96, 4.732, 19.766], [4.678, 0.262, 18.548], [4.912, 4.234, 22.685], [6.661, 6.718, 24.444], [6.664, 1.467, 24.438], [3.123, 5.328, 20.737], [7.111, 8.625, 16.62], [4.911, 6.759, 22.489], [1.034, 1.42, 19.116], [4.912, 1.508, 22.484], [10.161, 1.465, 24.443], [1.414, 9.483, 22.684], [3.164, 0.097, 22.969], [1.411, 6.761, 22.494], [0.462, 7.899, 19.265], [8.472, -0.257, 20.376], [8.416, 8.011, 24.075], [0.801, 9.65, 15.481], [3.163, 9.159, 24.496], [1.411, 1.51, 22.486], [4.913, 2.759, 24.07], [10.166, 9.158, 24.5], [10.162, 6.716, 24.452], [1.586, 6.694, 20.402], [10.164, 5.349, 22.978], [6.139, 1.746, 19.066], [1.413, 2.761, 24.072], [6.666, 0.096, 22.968], [3.163, 5.349, 22.977], [3.734, -0.095, 16.742], [6.684, 5.4, 20.714], [2.782, 8.311, 20.226], [10.514, 7.917, 16.178], [5.551, 7.27, 17.088], [7.291, -0.012, 15.831], [4.611, 9.412, 20.148], [6.664, 3.907, 24.498], [8.048, 1.6, 19.655], [6.09, 3.597, 18.416], [4.243, 8.596, 16.26], [9.408, -0.109, 16.267], [10.164, 3.906, 24.5], [1.257, 9.874, 19.502], [3.162, 3.907, 24.5], [7.941, 0.69, 14.087], [8.701, 3.603, 17.397], [3.934, 7.658, 14.113], [1.934, 3.601, 17.072], [0.458, 5.667, 13.175], [4.701, 3.517, 14.336], [1.945, 5.094, 16.036], [9.528, 5.543, 15.865], [9.12, 8.289, 17.729], [1.674, 4.093, 18.743], [7.016, 5.677, 16.705], [3.062, 5.549, 13.131], [6.364, -0.081, 20.727], [5.331, 4.265, 16.367], [9.498, 1.665, 17.834], [3.936, 1.166, 13.731], [7.074, 1.222, 17.305], [1.848, 7.958, 14.585], [0.716, 2.524, 16.479], [5.248, 0.435, 15.339], [1.633, 5.816, 11.764], [2.286, 2.411, 20.497], [7.385, 7.022, 11.702]]}, "run_times": ["melt and quench of 2 cells with the learned potential PET-MAD, 64 runs (167 atoms): 3,238 to 5,527 s each on 4 vCPUs (AMD EPYC, Intel Xeon).", "r²SCAN relaxation, 128 runs (167 atoms): 131 to 953 s each on 16 vCPUs (AMD EPYC, Intel Xeon).", "HSE06 single point, 4 runs (167 atoms): 482 to 805 s each on 16 vCPUs (AMD EPYC, Intel Xeon)."]}